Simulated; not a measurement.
{"formula": "MgSnP14", "space_group": "Pnma", "property": "spin–orbit splittings at the band edges", "method": {"name": "r²SCAN with spin–orbit coupling", "program": "dft", "known_error": "In our tests on 11 semiconductors with no atom heavier than tellurium, r²SCAN's split-off energies were typically 5% under the measured ones (in Carrier and Wei, arXiv:cond-mat/0403409), while its gaps are usually too narrow, and its spin splittings have had only one test against measurement (Sakano et al., arXiv:1205.3005)."}, "notes": ["The bands, and so the gap, were made self-consistent with spin–orbit coupling, with no atom moved.", "The crystal has an inversion, which with time reversal keeps every level twofold, so no band's spins are split.", "Coordinates of k are in the reciprocal axes of the conventional cell.", "The remaining notes are on the crystal's structure and ground state.", "The gap in r²SCAN is typically 20 to 30% too narrow, by our tests."], "structure": {"cell": {"a": 13.212, "b": 9.82, "c": 11.087}, "sites": [["Mg", "4c", 0.1786, 0.25, 0.0055], ["Sn", "4c", 0.3327, 0.25, 0.3997], ["P", "4c", 0.0285, 0.25, 0.1624], ["P", "4c", 0.0905, 0.25, 0.6072], ["P", "4c", 0.3276, 0.25, 0.1573], ["P", "4c", 0.4512, 0.25, 0.7769], ["P", "8d", 0.0244, 0.5763, 0.1529], ["P", "8d", 0.0602, 0.0819, 0.2882], ["P", "8d", 0.0809, 0.5788, 0.5908], ["P", "8d", 0.1391, 0.0477, 0.8652], ["P", "8d", 0.1799, 0.0762, 0.6759]], "relaxed_in": "r²SCAN", "starting_structure": "a guess, made by putting other elements into another crystal's structure, and relaxing or resizing it with learned potentials"}, "values": {"r²SCAN_gap_without_the_coupling_eV": 1.58, "r²SCAN_gap_with_the_coupling_eV": 1.58, "valence_top_at": "near k = (0, 0.4, 0.02)", "conduction_bottom_at": "near k = (0.29, 0.16, 0.41)", "valence_spin_splitting_meV": 0, "valence_spin_splitting_coefficient_α_eV_Å": 0, "conduction_spin_splitting_meV": 0, "conduction_spin_splitting_coefficient_α_eV_Å": 0}, "ground_state": {"method": "r²SCAN", "program": "dft", "energy_above_hull_meV_per_atom": 6, "magnetic_order": "none"}, "notes_on_the_results": {"notes": ["Without the coupling, neither edge is a threefold level that lies clear of the other bands, so no split-off energy is given."]}, "run_times": {"this_property": ["r²SCAN+SOC single point with band energies (64 atoms, 8 k-points, with a search for the band edges over many further k-points): 72 s on 16 vCPUs (AMD EPYC)."]}}